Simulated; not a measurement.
{"formula": "FeWO4Cl", "space_group": "P4/nmm", "property": "Bader charges", "method": {"name": "r²SCAN+U+rVV10 (U = 2.5 eV on Fe and 3 eV on W), with Bader's analysis of the density", "program": "our DFT code", "known_error": "In our tests on over 100 crystals, our DFT code's and VASP's mean charges of an element differed by 0.01 e in the median, and by about 0.3 e at most, in perchlorates, where our DFT code's match a calculation with all the electrons."}, "notes": ["A Bader charge is not an oxidation state: in a salt it's usually smaller, and in an alloy it also counts how the atoms share the space.", "Our own script averages the atoms' charges, and gives any maximum of the density on a bond between two like atoms of a non-metal or metalloid to those atoms.", "The values leave out spin–orbit coupling.", "The remaining notes are on the crystal's structure and ground state.", "In our tests on oxides, the gap in r²SCAN with a U missed measured ones by 0.5 eV on average, and was about as often too wide as too narrow.", "r²SCAN+U+rVV10 can choose the wrong magnetic order, or give one to a crystal that really has none."], "caution": "The crystal's structure or ground state is in some doubt; see the notes after the results.", "structure": {"origin_choice": 2, "cell": {"a": 6.731, "c": 5.054}, "sites": [["Fe", "2c", 0.25, 0.25, 0.2647], ["W", "2a", 0.75, 0.25, 0], ["O", "8i", 0.25, 0.5374, 0.2076], ["Cl", "2c", 0.25, 0.25, 0.7144]], "relaxed_in": "r²SCAN+U+rVV10 (U = 2.5 eV on Fe and 3 eV on W)", "starting_structure": "a calculated one from the Materials Project"}, "values": {"mean_charges_e": {"Fe": 1.96, "W": 3.08, "O": -1.1, "Cl": -0.64}, "mean_basin_volumes_Å3": {"Fe": 8.2, "W": 11.1, "O": 16.5, "Cl": 29.3}}, "ground_state": {"method": "r²SCAN+U+rVV10", "program": "our DFT code", "energy_above_hull_meV_per_atom": 53, "magnetic_order": "antiferromagnetic"}, "notes_on_the_results": {"notes": ["The remaining notes are on the crystal's structure and ground state.", "The crystal's strongest bonds, judged by their lengths, formed layers before its relaxation, and now form a three-dimensional network."]}, "run_times": {"this_property": ["Our DFT code, r²SCAN+U+rVV10 single point with Bader charges (28 atoms, 96 k-points, spin-polarised): 48 s on 16 vCPUs (AMD EPYC)."]}}